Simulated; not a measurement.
{"formula": "Ag2In2SeS3", "space_group": "C2", "property": "point defect", "of": {"defect": "In on Ag's site"}, "method": {"name": "HSE06 supercell at one k-point, with the atoms held where r²SCAN+rVV10 left them after a search in PBEsol, and corrected for its size", "program": "VASP 6.6.1, with our DFT code for the band gap and the permittivities, and pydefect 0.10.1 for the correction", "known_error": "This sort of defect wasn't checked systematically, but donors' levels deeper than 0.1 eV were 0.3 eV from measured ones on average, and anion vacancies' 0.5 eV."}, "notes": ["Charges from +2 to 0 were calculated, in a supercell of 48 atoms whose images lie 10.9 Å apart. There, at one mean-value k-point, away from Γ, VASP relaxed twelve defect structures with PBEsol, and then, with r²SCAN+rVV10, the best at each charge that the defect held. A relaxation stops, often at its first step in the second functional, once it is predicted to gain under 4 meV more in the first or 8 meV in the second, and that gain is counted. One that runs out of steps may have up to 50 meV left. The size correction (after Kumagai and Oba) uses a static permittivity of 9.8 to 10.5 by axis.", "Only the nearest neighbours are listed, so longer bonds may be left out.", "A shallow level's depth isn't the hybrid's own, since the model takes its mass and permittivity from the study in r²SCAN.", "The remaining notes are on the crystal's structure and ground state.", "r²SCAN+rVV10 puts Cu's and Ag's filled d levels too high, so such a compound's gap is typically 0.6 to 1.1 eV too narrow, and can close."], "caution": "Some of these results are doubtful; see the notes after them.", "values": {"host_band_gap_eV": 1.34, "stable_charges": [2, 1, 0], "further_charges_may_be_stable": true, "transition_levels": [{"charges": "+2/+1", "above_valence_band_eV": 1.27, "below_conduction_band_eV": 0.07, "kind": "shallow donor"}, {"charges": "+1/0", "above_valence_band_eV": 1.33, "below_conduction_band_eV": 0.02, "kind": "shallow donor"}]}, "structure": {"cell": {"a": 12.827, "b": 5.879, "c": 5.974, "beta": 117.4}, "sites": [["Ag", "4c", 0.1346, 0, 0.8647], ["In", "4c", 0.1251, 0.4866, 0.377], ["Se", "2a", 0, 0.7459, 0], ["S", "2b", 0, 0.2502, 0.5], ["S", "4c", 0.2479, 0.2338, 0.2631]], "relaxed_in": "r²SCAN+rVV10", "starting_structure": "a calculated one from the Open Quantum Materials Database"}, "ground_state": {"method": "r²SCAN+rVV10", "program": "our DFT code", "energy_above_hull_meV_per_atom": 7, "magnetic_order": "none"}, "notes_on_the_results": {"notes": ["VASP then ran HSE06 on three of the defect's structures and on the perfect cell, with the atoms held. Those are the states that were stable in r²SCAN or might become so, and the hybrid hasn't tested any other charge. The valence-band top is the perfect cell's highest level, moved by r²SCAN's step from its k-point to the true top, and the gap of 1.3 eV is HSE06's by our DFT code.", "As the Fermi level rises through the gap, the defect's charge goes from +2 to +1, then 0. (+2/+1) is shallow: no deeper state of its electron was found, and a hydrogen-like model with a calculated band mass of 0.13 free-electron masses binds it by roughly 0.072 eV. (+1/0) is shallow: no deeper state of its electron was found, and a hydrogen-like model with a calculated band mass of 0.13 free-electron masses binds it by roughly 0.018 eV. No negative state was found to be stable in the gap.", "Counting from the valence-band top, the study from r²SCAN+rVV10's energies, in the same gap, has (+2/0) at 1.24 eV.", "At a charge of +2, it has 3 S at 2.49 Å and 1 Se at 2.58 Å, where Ag had 3 S at 2.53 Å and 1 Se at 2.67 Å.", "No run was made at a negative charge, since the search stops where PBEsol shows no level of the defect's own for more electrons, so such a state isn't ruled out."]}, "run_times": {"this_property": ["Our DFT code, r²SCAN single point, 2 runs (8 atoms): 11 s (48 k-points) and 28 s (200 k-points) on 4 vCPUs (AMD EPYC).", "Our DFT code, r²SCAN single point with band energies (8 atoms, 128 k-points, bands at 194 k-points): 14 s on 16 vCPUs (AMD EPYC).", "Our DFT code, r²SCAN single point with band energies, 2 runs (8 atoms): 16 s (128 k-points, bands at 5 k-points) and 19 s (5×5×5 k-mesh, bands at 4 k-points) on 4 vCPUs (AMD EPYC).", "Our DFT code, HSE06 single point with band energies (8 atoms, 75 k-points, bands at 1 k-point): 1.7 min on 16 vCPUs (AMD EPYC).", "Our DFT code, r²SCAN DFPT Γ-point phonons, permittivity and Born charges with their ground state (8 atoms, 200 k-points, further k-points of its own for the field's response): 1.9 min on 16 vCPUs (AMD EPYC).", "pydefect, finite-size charge corrections, 10 runs: 2 to 3 s each on 4 vCPUs (AMD EPYC), summing to 25 s.", "Its runs, timed or not, include those on the perfect crystal, and the semilocal search for the defect's structures."]}}